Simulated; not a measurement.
{"formula": "InPuSnCl6", "space_group": "P4_2nm", "property": "orbital make-up of the electronic states", "method": {"name": "r²SCAN+U (U = 1 eV on Pu), with Löwdin's projections of the states", "program": "dft", "known_error": "We haven't tested it with a U on an f shell, and without a U another choice of orbitals often changes a share by 10 to 60% of itself, and typically moves a centre by 0.1 eV, or by 0.3 for an early metal's d and 0.7 for a metal's p."}, "notes": ["The DFT code projects the states on free atoms' orbitals, made orthogonal by Löwdin's method, and our own script averages over energy, so counts and shares are approximate.", "A shell's centre is the mean energy of the middle 80% of its filled states, over all its element's atoms, and its marks are the means around their 10% and 90% points. Its count includes its share of the bonds, so a formally empty shell has one too.", "Energies are from the valence-band top, and states are counted down to −12 eV, or −17 for In 5s, In 5p, Pu 6d, Sn 5s, Sn 5p and Cl 3p. A shell may have gaps between its marks, so its centre is a mean and needn't be a level. Weight in a distant band can pull a mark far out, and the centre too.", "The U lowers the filled states of the shell that it acts on and raises the empty ones, so these figures depend on its size.", "In reality the 5f states of Pu are much changed by spin–orbit coupling and by correlation, which are left out, so their figures are only a rough guide.", "The shares of the highest filled and the lowest empty state are means over any states that are degenerate with them. Those within 0.3 eV can differ, since a flatter band nearby can outweigh that state.", "The rest of the states lies in shells that aren't named, such as most elements' outer s, or in no orbital, as between the atoms. Most metals' empty p shells aren't projected on, so their neighbours' counts and shares take in part of that weight.", "The d shell of Pu is wide enough to take in part of the neighbours' states, so its weight in the filled states can be too high.", "These states are calculated without spin–orbit coupling, which would split In 5p and Sn 5p.", "The remaining notes are on the crystal's structure and ground state.", "r²SCAN+U can choose the wrong magnetic order, or give one to a crystal that really has none."], "caution": "The crystal's structure or ground state is in some doubt; see the notes after the results.", "structure": {"cell": {"a": 6.809, "c": 13.117}, "sites": [["In", "2a", 0, 0, 0], ["Pu", "2a", 0, 0, 0.3339], ["Sn", "2a", 0, 0, 0.6684], ["Cl", "4c", 0.1794, 0.1794, 0.496], ["Cl", "4c", 0.2032, 0.2032, 0.1873], ["Cl", "4c", 0.2151, 0.2151, 0.8185]], "relaxed_in": "r²SCAN+U (U = 1 eV on Pu)", "starting_structure": "a calculated one from the Alexandria database"}, "values": {"filled_shells": {"In 5s": {"electrons_per_atom": 1.9, "centre_eV": -2.08, "lower_mark_eV": -4.8, "upper_mark_eV": -0.3}, "In 5p": {"electrons_per_atom": 0.7, "centre_eV": null, "lower_mark_eV": null, "upper_mark_eV": -2.6}, "Pu 6d": {"electrons_per_atom": 1.7, "centre_eV": null, "lower_mark_eV": null, "upper_mark_eV": -2.4}, "Pu 5f": {"electrons_per_atom": 5.2, "centre_eV": -0.94, "lower_mark_eV": -2.5, "upper_mark_eV": -0.4}, "Sn 5s": {"electrons_per_atom": 1.9, "centre_eV": -5.2, "lower_mark_eV": -7.3, "upper_mark_eV": -1.0}, "Sn 5p": {"electrons_per_atom": 1.2, "centre_eV": null, "lower_mark_eV": null, "upper_mark_eV": -3.1}, "Cl 3p": {"electrons_per_atom": 5.4, "centre_eV": -3.09, "lower_mark_eV": -4.3, "upper_mark_eV": -1.9}}, "shares_within_0.3_eV_of_the_valence_band_top_percent": {"Cl 3p": 34, "Pu 5f": 29, "In 5s": 28, "Sn 5s": 5, "Pu 6d": 1, "Sn 5p": 1, "the rest": 2}, "shares_within_0.3_eV_of_the_conduction_band_bottom_percent": {"Pu 5f": 91, "Cl 3p": 5, "Sn 5p": 1, "the rest": 2}, "shares_of_the_highest_filled_state_percent": {"Cl 3p": 44, "In 5s": 27, "Pu 5f": 18, "Sn 5s": 9, "the rest": 2}, "shares_of_the_lowest_empty_state_percent": {"Pu 5f": 91, "Cl 3p": 3, "Sn 5p": 3, "the rest": 2}, "other_spins_edge_below_the_valence_band_top_eV": 0.23, "other_spins_edge_above_the_conduction_band_bottom_eV": 1.48, "top_and_bottom_have_opposite_spins": false}, "ground_state": {"method": "r²SCAN+U", "program": "dft", "energy_above_hull_meV_per_atom": 82, "magnetic_order": "ferromagnetic", "kind_of_order_is_decided_in_this_method": false}, "notes_on_the_results": {"notes": ["Part of In 5p lies far down, among the s bands, which pull its lower mark down to −15.2 eV, and can pull its centre too, which comes out at −5.43 eV, so neither is given as a value.", "Part of Pu 6d lies far down, among the s bands, which pull its lower mark down to −15.3 eV, and can pull its centre too, which comes out at −6.10 eV, so neither is given as a value.", "Part of Sn 5p lies far down, among the s bands, which pull its lower mark down to −15.1 eV, and can pull its centre too, which comes out at −5.31 eV, so neither is given as a value.", "The remaining notes are on the crystal's structure and ground state.", "The ground state's moments on plutonium are the spins alone, without the orbital moments that spin–orbit coupling brings. The real moments on plutonium, and their order, may be quite different, or they may vanish.", "The magnetic order is undecided, since the lowest states are too close to rank with confidence.", "The gap depends on the order: in r²SCAN+U and on the same k-points, another state, with opposed spins and no net moment, has a gap that is 0.10 eV wider.", "The electrons with a U may settle in several states, and this is the lowest that a search found in this cell."]}, "run_times": {"this_property": ["r²SCAN+U single point with density of states (18 atoms, 48 k-points, 320-point k-mesh for the density of states, spin-polarised): 3.0 min on 16 vCPUs (Intel Xeon)."]}}